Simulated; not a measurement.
{"formula": "Ag2TeSe2S", "space_group": "Cc", "property": "effective masses", "method": {"name": "r²SCAN+rVV10 without spin–orbit coupling or phonons, as the bare bands' conductivity masses, averaged over each edge's carriers at 300 K", "program": "The DFT code and BoltzTraP2 26.3.1"}, "notes": ["A carrier's mass is the harmonic mean over directions.", "The distance to the next band is the least at one k-point, among the states within 0.1 eV of the edge.", "Spin–orbit coupling on its heavy atoms can change the masses markedly.", "Coordinates of k are in the reciprocal axes of the conventional cell.", "The remaining notes are on the crystal's structure and ground state.", "r²SCAN+rVV10 puts Cu's and Ag's filled d levels too high, so such a compound's gap is typically 0.6 to 1.1 eV too narrow, and can close."], "caution": "Some of these results are doubtful; see the notes after them.", "values": {"electron_mass_mₑ": 0.45, "electron_masses_by_direction_mₑ": {"at 4° from [101]": 0.24, "along b": 0.56, "at 6° from [10−1]": 1.4}, "electron_density_of_states_mass_mₑ": 1.0, "effective_density_of_conduction_states_at_300_K_per_cm3": 2.7e+19, "conduction_bottom_at": "near k = (0.19, 1, −0.18)", "distance_to_the_next_conduction_band_eV": 0.12, "hole_mass_mₑ": 0.55, "hole_masses_by_direction_mₑ": {"at 3° from [101]": 0.32, "along b": 0.77, "along [10−1]": 0.94}, "hole_density_of_states_mass_mₑ": 1.1, "effective_density_of_valence_states_at_300_K_per_cm3": 2.7e+19, "valence_top_at": "near k = (0, 0.84, 0)", "distance_to_the_next_valence_band_eV": 0.0}, "structure": {"cell": {"a": 6.878, "b": 11.941, "c": 7.111, "beta": 109.35}, "sites": [["Ag", "4a", -0.0087, 0.0714, -0.014], ["Ag", "4a", 0, 0.2633, 0.5], ["Te", "4a", -0.0012, 0.4154, 1.0071], ["Se", "4a", 0.2067, 0.244, 0.1808], ["Se", "4a", 0.2404, 0.102, 0.7061], ["S", "4a", 0.2353, 0.4462, 0.7063]], "relaxed_in": "r²SCAN+rVV10", "starting_structure": "a calculated one from the Open Quantum Materials Database"}, "ground_state": {"method": "r²SCAN+rVV10", "program": "dft", "energy_above_hull_meV_per_atom": 15, "magnetic_order": "none"}, "notes_on_the_results": {"notes": ["The gap of these bands, 0.55 eV, is well under HSE06's with spin–orbit coupling, 0.92, so a light band's mass is probably too light.", "The remaining notes are on the crystal's structure and ground state.", "The crystal's relaxation moved far from the starting structure.", "Another structure of this formula, one from OQMD in space group Cc too but with its atoms arranged differently, lies 12 meV per atom below the crystal."], "on_the_method": {"known_error": "These bands' gap is far from HSE06's, which our tests don't cover, and a light band's mass can then be off by a factor of two or more."}}, "run_times": {"this_property": ["r²SCAN+rVV10 single point with band energies, 6 runs (12 atoms, 100 k-points): from 14 s (bands at 64 k-points) to 53 s (bands at 320 k-points) on 16 vCPUs (AMD EPYC), summing to 3.5 min.", "r²SCAN+rVV10 single point with band energies (12 atoms, 100 k-points, bands at 2 k-points): 28 s on 4 vCPUs (AMD EPYC).", "BoltzTraP2, band interpolation and Boltzmann transport (12 atoms, 4 bands, 699 irreducible k-points): 25 s on 4 vCPUs (AMD EPYC).", "Together these used 60 vCPU-minutes."]}}